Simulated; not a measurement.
{"formula": "Cu2InCrO4", "space_group": "P-3m1", "property": "relaxed structure and formation energy", "method": {"name": "r²SCAN+U (U = 1 eV on Cr)", "program": "dft", "known_error": "On oxides and halides with a U in our tests, it missed measured formation enthalpies by 0.03 eV per atom and volumes by 1% on average. Its competing phases and elements may have used one too. Put on one zero, their energies agreed within 0.13 meV per atom in nine of ten, but about one magnetic run in fifty ended in another state."}, "notes": ["A learned potential took the relaxation's first steps, and DFT finished it. No distortion of lower symmetry was looked for, except any that an order of spins or orbitals brings, so the crystal may be unstable against one.", "The hull is built from a list of measured and predicted phases of these elements, in the same method. Most of those were relaxed by a learned potential and then loosely by DFT, which in a few left the potential's cell as it was.", "The energies of the metals with a U, and of O₂, F₂ and Cl₂, each have a shift that is fitted to measured formation enthalpies.", "A label such as O1 counts that element's sites, in the structure's order.", "The formation energy is relative to fcc Cu, tetragonal In, Cr's fitted energy and O₂'s fitted energy.", "Our list of phases has no other structure of this formula, so none was compared.", "r²SCAN binds monovalent Cu in oxides too weakly against divalent Cu and the metal, by about 0.1 eV for each Cu atom in our test against measurement. So it makes Cu₂O unstable against CuO and Cu, though the real one is stable.", "In our tests on oxides, the gap in r²SCAN with a U missed measured ones by 0.5 eV on average, and was about as often too wide as too narrow.", "r²SCAN+U can choose the wrong magnetic order, or give one to a crystal that really has none."], "caution": "Some of these results are doubtful; see the notes after them.", "structure": {"cell": {"a": 3.148, "c": 11.464}, "sites": [["Cu", "2d", "1/3", "2/3", 0.2597], ["In", "1a", 0, 0, 0], ["Cr", "1b", 0, 0, 0.5], ["O", "2d", "1/3", "2/3", 0.0993], ["O", "2d", "1/3", "2/3", 0.4186]], "relaxed_in": "r²SCAN+U (U = 1 eV on Cr)", "before_relaxation": {"source": "a calculated one from the Open Quantum Materials Database", "space_group": "P-3m1", "cell": {"a": 3.146, "c": 11.545}, "sites": [["Cu", "2d", "1/3", "2/3", 0.2596], ["In", "1a", 0, 0, 0], ["Cr", "1b", 0, 0, 0.5], ["O", "2d", "1/3", "2/3", 0.1004], ["O", "2d", "1/3", "2/3", 0.4176]]}}, "values": {"formation_energy_eV_per_atom": -1.528, "energy_above_hull_meV_per_atom": 56, "band_gap_eV": 1.03, "gap_is_direct": false, "least_direct_gap_eV": 1.76, "density_g_per_cm3": 6.04, "volume_Å3_per_atom": 12.3, "magnetic_order": "ferromagnetic", "kind_of_order_is_decided_in_this_method": false, "net_moment_μB_per_formula_unit": 3.0, "dimensions_of_bonding": 3, "is_polar": false, "nearest_neighbours_Å": {"Cu–O": 1.82, "Cr–O": 2.04, "In–O": 2.14}, "neighbours": {"Cu": "2 O at 1.82 and 1.84 Å (180° apart)", "In": "6 O at 2.14 Å [InO₆ octahedron, angles 86 to 94°]", "Cr": "6 O at 2.04 Å [CrO₆ octahedron, angles 79 to 101°]", "O1": "1 Cu at 1.84 Å and 3 In at 2.14 Å", "O2": "1 Cu at 1.82 Å and 3 Cr at 2.04 Å"}, "shortest_distances_of_other_pairs_Å": {"Cu–Cu": 3.15, "In–In": 3.15, "Cr–Cr": 3.15, "Cu–Cr": 3.3, "Cu–In": 3.49}, "lowest_mixture_of_other_formulas": [{"formula": "CuCrO2", "space_group": "P6_3/mmc", "share_of_atoms": 0.5, "formation_energy_eV_per_atom": -1.746, "structure_is_from": "the Materials Project"}, {"formula": "In2O3", "space_group": "Ia-3", "share_of_atoms": 0.312, "formation_energy_eV_per_atom": -1.94, "structure_is_from": "the Materials Project"}, {"formula": "CuO", "space_group": "C2/c", "share_of_atoms": 0.125, "formation_energy_eV_per_atom": -0.845, "structure_is_from": "the Materials Project"}, {"formula": "Cu", "share_of_atoms": 0.062}], "energy_above_that_mixture_meV_per_atom": 56}, "notes_on_the_results": {"notes": ["Through its 6 O, In shares edges with 6 In. Through its 6 O, Cr shares edges with 6 Cr. That count leaves out Cu.", "The magnetic order is undecided, since the lowest states are too close to rank with confidence.", "The gap depends on the order: in r²SCAN+U and on the same k-points, another state, with opposed spins and no net moment, has a gap that is 0.09 eV wider.", "Occupations of the d shells' natural orbitals, out of 1 for each spin, with U = 1 eV on Cr: Cr, majority 0.98 × 3, 0.32 × 2 and minority 0.22 × 2, 0.08 × 2, 0.07.", "The band gap runs from the top of the valence bands at a point near k = (0.41, 0.19, 0) in the majority spin to the bottom of the conduction bands at Γ in the other. The least direct gap within one spin lies at Γ. Here k is in the reciprocal axes of the conventional cell."]}, "run_times": {"relaxation_and_ground_state": ["The learned potential PET-OMat, first guess at the structure, which DFT may not use (8 atoms): 12 s on 4 vCPUs (AMD EPYC).", "r²SCAN+U single point, 10 runs: from 7 s (8 atoms, 98 k-points, spin-polarised, light settings) to 28 s (16 atoms, 72 k-points, spin-polarised, light settings) on 4 vCPUs (AMD EPYC), summing to 2.2 min.", "r²SCAN+U single point, 4 runs (spin-polarised): from 10 s (32 atoms, 49 k-points, light settings) to 20 s (32 atoms, 36 k-points, light settings) on 16 vCPUs (AMD EPYC), summing to 56 s.", "r²SCAN+U relaxation (8 atoms, 225 k-points, spin-polarised, 6 steps): 14 s on 16 vCPUs (AMD EPYC).", "r²SCAN+U single point with band energies (8 atoms, 576 k-points, bands at 96 k-points, spin-polarised): 12 s on 16 vCPUs (AMD EPYC).", "r²SCAN+U single point with band energies, 2 runs (8 atoms, 576 k-points, spin-polarised): 21 s (bands at 9 k-points) and 31 s (bands at 34 k-points) on 4 vCPUs (AMD EPYC).", "Together these used 35 vCPU-minutes."]}}